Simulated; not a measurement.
{"material": "amorphous Si₄₁Te₅₉", "family": "selector and phase-change alloys", "design": {"base": "Te", "second": "Si", "second_percent": 41, "third": null, "third_percent": 0, "fourth": null, "fourth_percent": 0}, "nominal_atomic_percent": {"Si": 41.0, "Te": 59.0}, "method": "One cell of this glass, which learned potentials quenched from the melt and DFT then relaxed. One cell's values scatter about the glass's. The melts were cooled under a load, which was chosen to bring six trial glasses near their measured densities. So fast a quench leaves more disorder than a real glass has, and the composition may really crystallise or unmix. VASP then calculated the cells in r²SCAN+rVV10 at one k-point, without spin. A cell counts as relaxed if no force is over 0.15 eV/Å. A learned potential proposes how the ions follow a strain or a field, and directions in which it slides are pinned. That can leave one cell's modulus a fifth too high. The moduli are Voigt's averages, an upper bound. Neighbours are counted within 0.4 Å of the sum of their covalent radii but not across four-membered rings, and their means are over the atoms. The mean bond length averages each kind of bond's median. The formation energy is from the elements' crystals and molecules, whose runs had their own cutoff and k-meshes, with no correction. The electrons' responses are plain r²SCAN's. The spectrum is of independent electrons on a finer mesh, with the empty bands raised by HSE06's shift. Tauc's line is fitted where α is 100,000 to 400,000 per cm. The index is at 1550 nm, from that spectrum alone. The index leaves out the defects' absorption, below the Tauc gap or under 0.25 eV in r²SCAN. A nearly gapless cell's index can be a fifth from the others'.", "check_against_measurements": {"summary": "Against measurements on chalcogenide films and glasses, this method's mean error, and its root-mean-square error in a change, were: density 3% low and 4% (32 cases, and 1 with no value); Young's modulus 14% low and 20% (32 cases); index 7% high and 11% (18 cases); dielectric constant κ 4% high and 24% (8 cases, and 2 with no value); Tauc gap 22% low and 29% (27 cases). Over amorphous materials of all sorts, they were 1% high and 2% for 50 bond lengths, and 1% high and 13% for 53 coordination numbers. Between like materials the Tauc gap did no better than predicting no change. There were too few cases to judge dielectric constant κ. No formation energy or thermal conductivity was compared.", "properties": {"density": {"bar": "met", "least_change_taken_as_resolved": "10%"}, "Young's modulus": {"bar": "missed, with an error in a change of 20%, against a bar of 13% and 44% for predicting no change", "least_change_taken_as_resolved": "22%"}, "refractive index": {"bar": "missed, with an error in a change of 11%, against a bar of 3.5% and 22% for predicting no change", "least_change_taken_as_resolved": "13%"}, "mean bond length": {"bar": "missed, with an error in a change of 2.7% among films, against a bar of 2% and 22% for predicting no change", "least_change_taken_as_resolved": "4%"}, "mean coordination number": {"bar": "missed, with an error in a change of 13% (15% among films), against a bar of 10% and 69% for predicting no change", "least_change_taken_as_resolved": "17%"}}, "failed": {"Tauc gap, between like materials": "an error in a change of 29%, against a bar of 9% and 24% for predicting no change"}}, "atoms_in_the_cell": {"Si": 41, "Te": 59}, "density_g_per_cm3": 4.213, "youngs_modulus_gpa": 20.146, "mean_coordination": 2.86, "mean_bond_length_angstrom": 2.525, "formation_energy_ev_per_atom": 0.039, "static_dielectric_constant": 10.865, "refractive_index": 3.035, "tauc_gap_ev": 1.194, "bulk_modulus_gpa": 13.738, "shear_modulus_gpa": 8.023, "electronic_dielectric_constant": 8.462, "hse06_gap_between_levels_at_gamma_ev": 1.203, "failures": [], "structure_from_the_learned_potential": {"cubic_cell_side_angstrom": 15.022, "positions_angstrom": {"Si": [[9.082, 13.746, 7.63], [6.742, 7.228, 4.243], [4.684, 4.879, 10.093], [5.02, 9.743, 6.576], [0.379, 9.607, 12.48], [4.886, 1.86, 14.696], [13.357, 8.944, 13.536], [6.654, 5.631, 6.992], [14.54, 9.138, 6.587], [12.475, 9.8, 9.827], [4.724, 5.971, 2.68], [13.188, 2.308, 5.055], [2.091, 10.964, 13.493], [3.356, 3.068, 10.924], [0.174, 2.02, 3.878], [11.449, 6.341, 0.53], [9.109, 14.181, 9.945], [12.986, 8.348, 8.114], [13.617, 2.605, 7.391], [1.939, 0.887, 4.985], [3.213, 2.778, 13.269], [0.668, 1.994, 8.391], [10.974, 2.401, 9.965], [5.088, 3.635, 2.349], [10.674, 0.193, 6.722], [12.766, 6.02, 5.917], [3.873, 0.751, 3.6], [3.921, 8.189, 12.112], [12.874, 4.795, 7.904], [11.579, 0.591, 4.588], [12.093, 1.126, 8.327], [10.596, 11.16, 9.622], [1.528, 3.03, 1.307], [3.446, 12.498, 5.39], [10.778, 9.704, 1.438], [13.307, 14.231, 8.81], [3.579, 2.004, 1.623], [11.115, 13.342, 1.632], [5.043, 8.277, 8.491], [3.615, 14.668, 12.396], [12.718, 10.397, 0.255]], "Te": [[6.912, 9.669, 4.896], [11.424, 3.853, 0.948], [10.478, 4.568, 8.737], [1.646, 0.791, 13.405], [6.977, 14.756, 6.71], [4.608, 6.306, 5.436], [11.218, 7.594, 2.723], [0.592, 14.741, 9.586], [10.259, 3.456, 13.489], [9.385, 1.214, 3.458], [12.108, 12.665, 14.449], [4.004, 9.5, 14.281], [9.774, 11.54, 2.829], [6.763, 3.387, 0.429], [14.746, 1.254, 1.508], [5.676, 2.339, 4.464], [8.305, 5.427, 5.106], [14.951, 7.092, 5.146], [14.183, 6.43, 9.29], [5.395, 6.105, 12.247], [8.867, 9.327, 14.913], [3.271, 6.431, 8.657], [6.801, 7.094, 1.77], [9.196, 10.509, 11.594], [5.026, 12.19, 7.417], [12.621, 12.386, 7.149], [12.926, 13.913, 3.329], [1.515, 10.12, 7.823], [1.168, 12.408, 0.31], [1.243, 13.62, 5.743], [2.834, 9.953, 5.184], [2.665, 2.391, 6.907], [11.883, 4.345, 4.245], [5.599, 14.587, 13.955], [14.937, 10.264, 1.556], [8.72, 1.49, 10.728], [4.807, 9.838, 10.414], [2.08, 4.663, 14.473], [11.523, 13.386, 10.64], [9.923, 0.334, 0.825], [4.231, 0.8, 10.182], [9.459, 6.711, 14.019], [11.596, 8.41, 11.75], [9.163, 11.226, 7.524], [2.849, 12.436, 11.551], [14.68, 10.991, 10.399], [4.571, 13.341, 3.302], [7.409, 7.503, 8.501], [13.726, 10.874, 4.993], [12.48, 2.692, 11.971], [1.24, 4.288, 3.466], [0.947, 3.621, 10.311], [13.762, 6.677, 14.549], [1.499, 7.457, 11.837], [7.413, 12.707, 11.016], [6.377, 3.696, 8.584], [2.748, 7.294, 2.414], [11.038, 7.744, 6.622], [8.795, 1.938, 6.557]]}}, "structure_relaxed_by_dft": {"cubic_cell_side_angstrom": 15.068, "positions_angstrom": {"Si": [[9.186, 13.828, 7.712], [6.747, 7.295, 4.175], [4.666, 4.852, 10.016], [4.993, 9.724, 6.519], [0.529, 9.668, 12.488], [4.926, 1.875, 14.735], [13.598, 9.099, 13.71], [6.635, 5.643, 6.934], [14.384, 9.11, 6.337], [12.635, 9.906, 9.883], [4.659, 5.894, 2.612], [13.185, 2.293, 5.171], [2.27, 11.01, 13.457], [3.379, 3.075, 10.941], [0.082, 1.995, 3.893], [11.565, 6.391, 0.541], [9.12, 14.235, 10.033], [13.0, 8.427, 8.108], [13.572, 2.639, 7.5], [1.815, 0.794, 4.953], [3.291, 2.818, 13.287], [0.583, 1.999, 8.467], [10.817, 2.442, 10.005], [5.033, 3.57, 2.383], [11.07, 14.855, 6.813], [12.69, 5.955, 5.994], [3.769, 0.738, 3.568], [3.961, 8.131, 12.101], [12.801, 4.818, 8.016], [11.569, 0.577, 4.668], [11.983, 1.215, 8.414], [10.761, 11.297, 9.741], [1.527, 2.993, 1.263], [3.487, 12.543, 5.363], [10.996, 9.747, 1.479], [13.191, 14.484, 9.152], [3.562, 1.963, 1.563], [11.17, 13.466, 1.617], [4.965, 8.219, 8.415], [3.679, 14.717, 12.426], [12.991, 10.516, 0.443]], "Te": [[6.944, 9.72, 4.912], [11.535, 3.885, 0.897], [10.429, 4.71, 8.952], [1.727, 0.832, 13.448], [7.116, 14.826, 6.723], [4.598, 6.371, 5.373], [11.339, 7.595, 2.756], [0.517, 14.853, 9.758], [10.308, 3.449, 13.554], [9.377, 1.265, 3.588], [12.296, 12.719, 14.567], [4.166, 9.48, 14.216], [9.831, 11.604, 2.732], [6.787, 3.381, 0.535], [14.731, 1.259, 1.497], [5.521, 2.34, 4.546], [8.265, 5.428, 5.026], [14.907, 6.891, 5.222], [14.155, 6.5, 9.321], [5.401, 6.035, 12.199], [9.013, 9.341, 0.022], [3.194, 6.377, 8.589], [6.758, 7.016, 1.701], [9.32, 10.559, 11.663], [5.001, 12.138, 7.411], [12.955, 12.99, 7.172], [12.97, 14.049, 3.31], [1.369, 10.114, 7.505], [1.394, 12.45, 0.182], [1.225, 13.544, 5.758], [2.858, 10.018, 5.037], [2.539, 2.303, 6.892], [11.791, 4.262, 4.361], [5.732, 14.705, 13.907], [14.933, 10.79, 2.095], [8.582, 1.496, 10.775], [4.773, 9.77, 10.363], [2.082, 4.661, 14.491], [11.505, 13.507, 10.927], [9.872, 0.34, 0.854], [4.226, 0.808, 10.187], [9.619, 6.784, 14.025], [11.835, 8.572, 11.887], [9.411, 11.318, 7.594], [3.04, 12.491, 11.49], [14.845, 11.05, 10.423], [4.611, 13.425, 3.301], [7.359, 7.505, 8.484], [13.223, 10.505, 4.686], [12.408, 2.475, 11.979], [1.272, 4.215, 3.468], [1.003, 3.707, 10.301], [13.897, 6.761, 14.629], [1.527, 7.436, 11.899], [7.428, 12.667, 11.007], [6.351, 3.676, 8.492], [2.702, 7.27, 2.414], [10.979, 7.705, 6.75], [8.868, 1.944, 6.577]]}}, "run_times": ["melt and quench on a learned NEP in LAMMPS, and an anneal on PET-MAD-S 1.6, 6 runs (100 atoms): 1,072 to 1,658 s each on 4 vCPUs (AMD EPYC).", "r²SCAN+rVV10 relaxation in VASP, 6 runs (100 atoms): 478 to 1,079 s each on 16 vCPUs (AMD EPYC, Intel Xeon).", "r²SCAN response to a field in VASP, 4 runs (100 atoms): 1,056 to 3,291 s each on 16 vCPUs (AMD EPYC, Intel Xeon).", "r²SCAN+rVV10 force constants in VASP, 4 runs (100 atoms): 645 to 899 s each on 16 vCPUs (AMD EPYC, Intel Xeon).", "r²SCAN+rVV10 elastic constants in VASP, 6 runs (100 atoms): 870 to 4,505 s each on 16 vCPUs (AMD EPYC, Intel Xeon).", "HSE06 levels in VASP, 4 runs (100 atoms): 156 to 203 s each on 16 vCPUs (AMD EPYC, Intel Xeon).", "r²SCAN optical spectrum in VASP, 4 runs (100 atoms): 516 to 757 s each on 16 vCPUs (AMD EPYC, Intel Xeon)."]}